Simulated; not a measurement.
{"formula": "CsNaAu", "space_group": "I4/mmm", "property": "orbital make-up of the electronic states", "method": {"name": "r²SCAN, with Löwdin's projections of the states", "program": "our DFT code", "known_error": "In our tests on 61 crystals, our DFT code and VASP agreed within 0.05 eV on a centre and 1 point on a share nine times in ten, but another choice of orbitals often changes a share by 10 to 60% of itself, and typically moves a centre by 0.1 eV, or by 0.3 for an early metal's d and 0.7 for a metal's p."}, "notes": ["Our DFT code projects the states on free atoms' orbitals, made orthogonal by Löwdin's method, and our own script averages over energy, so counts and shares are approximate.", "A shell's centre is the mean energy of the middle 80% of its filled states, over all its element's atoms, and its marks are the means around their 10% and 90% points. Its count includes its share of the bonds, so a formally empty shell has one too.", "Energies are from the Fermi level, and states are counted down to −12 eV, or −17 for Cs 5p. A shell may have gaps between its marks, so its centre is a mean and needn't be a level. Weight in a distant band can pull a mark far out, and the centre too.", "Densities of states are of both spins, and are converged to about 5%, except beside narrow peaks and in dips. Those at the Fermi level are averaged over about 0.1 eV, so beside a steep edge they take in its tail.", "The empty d shell of Cs isn't projected on, though those of Ca, Sr and Ba are. So the other atoms' figures take in part of that weight, and can read up to about a fifth higher than they would beside one of those three.", "These states are calculated without spin–orbit coupling, which would split Au 5d and Cs 5p."], "caution": "Some of these results are doubtful; see the notes after them.", "structure": {"cell": {"a": 5.272, "c": 16.39}, "sites": [["Cs", "4e", 0, 0, 0.1838], ["Na", "4c", 0, 0.5, 0], ["Au", "4e", 0, 0, 0.4124]], "relaxed_in": "r²SCAN", "starting_structure": "a calculated one from the Alexandria database"}, "values": {"filled_shells": {"Cs 5p": {"electrons_per_atom": 6.0, "centre_eV": -10.81, "lower_mark_eV": -11.1, "upper_mark_eV": -10.6}, "Au 5d": {"electrons_per_atom": 9.9, "centre_eV": -4.07, "lower_mark_eV": -4.7, "upper_mark_eV": -3.6}}, "states_at_the_fermi_level_per_eV_per_atom": 0.35, "mean_states_per_eV_per_atom_in_ranges_from_the_fermi_level": {"−1.5 to 0 eV": 0.22, "−0.3 to 0 eV": 0.29, "0 to 0.3 eV": 0.28, "0 to 1.5 eV": 0.66}, "shares_at_the_fermi_level_percent": {"Au 5d": 1, "the rest": 99}, "states_at_the_fermi_level_per_eV_per_atom_of_its_element": {"Au 5d": 0.015}}, "ground_state": {"method": "r²SCAN", "program": "our DFT code", "energy_above_hull_meV_per_atom": 15, "magnetic_order": "none"}, "notes_on_the_results": {"notes": ["Within 1.5 eV of the Fermi level the density of states, per eV and atom and averaged over about 0.1 eV, is highest (1.11) at +1.30 eV. Unaveraged, it is under 0.002, as in a gap or a very light band, from about −2.03 to −1.23 eV.", "The rest of the states lies in shells that aren't named, such as most elements' outer s, or in no orbital, as between the atoms. At the Fermi level it is so large that the named shells are a poor description. Most metals' empty p shells aren't projected on, so their neighbours' counts and shares take in part of that weight."]}, "run_times": {"this_property": ["Our DFT code, r²SCAN single point with density of states (6 atoms, 7×7×7 k-mesh, 13×13×13 k-mesh for the density of states): 21 s on 16 vCPUs (Intel Xeon)."]}}